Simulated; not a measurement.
{"formula": "C12H14N2O4Zn", "space_group": "P-1", "property": "electric field gradients and quadrupole couplings", "method": {"name": "r²SCAN+rVV10", "program": "dft", "known_error": "In our tests on 74 crystals, 83 quadrupole couplings of various elements lay typically 10% from the measured ones, and within 25% four times in five, though small ones can be far off."}, "notes": ["The gradients are for atoms at rest. Vzz is the tensor's principal value of largest size. A coupling is the size of eQVzz/h, for the isotope's tabulated quadrupole moment Q (Stone, IAEA, INDC(NDS)-0833, 2021). A site's number counts its element's sites in the structure's order.", "Our tests had no ²H, and no ¹⁴N in a molecule. Where water or a CH₃, NH₃ or NH₄ group turns, a measured coupling is an average, and can be far smaller."], "caution": "Some of these results are doubtful; see the notes after them.", "values": {"sites": {"N1": {"Vzz_1e21_V_per_m2": -5.73, "asymmetry": 0.71, "Vzz_axis": "at 64° to its shortest bond (to N)", "isotope": "14N", "quadrupole_coupling_size_MHz": 2.83, "highest_NQR_line_MHz": 2.63}, "N2": {"Vzz_1e21_V_per_m2": -12.3, "asymmetry": 0.22, "Vzz_axis": "at 67° to its shortest bond (to N)", "isotope": "14N", "quadrupole_coupling_size_MHz": 6.06, "highest_NQR_line_MHz": 4.87}, "H1": {"Vzz_1e21_V_per_m2": 2.82, "asymmetry": 0.09, "isotope": "2H", "quadrupole_coupling_size_MHz": 0.195, "highest_NQR_line_MHz": 0.151}, "H2": {"Vzz_1e21_V_per_m2": 2.7, "asymmetry": 0.09, "isotope": "2H", "quadrupole_coupling_size_MHz": 0.187, "highest_NQR_line_MHz": 0.144}, "H3": {"Vzz_1e21_V_per_m2": 2.87, "asymmetry": 0.04, "isotope": "2H", "quadrupole_coupling_size_MHz": 0.198, "highest_NQR_line_MHz": 0.151}, "H4": {"Vzz_1e21_V_per_m2": 2.74, "asymmetry": 0.09, "isotope": "2H", "quadrupole_coupling_size_MHz": 0.189, "highest_NQR_line_MHz": 0.146}, "H5": {"Vzz_1e21_V_per_m2": 2.36, "asymmetry": 0.22, "isotope": "2H", "quadrupole_coupling_size_MHz": 0.163, "highest_NQR_line_MHz": 0.131}, "H6": {"Vzz_1e21_V_per_m2": 2.94, "asymmetry": 0.08, "isotope": "2H", "quadrupole_coupling_size_MHz": 0.203, "highest_NQR_line_MHz": 0.156}, "H7": {"Vzz_1e21_V_per_m2": 2.76, "asymmetry": 0.04, "isotope": "2H", "quadrupole_coupling_size_MHz": 0.191, "highest_NQR_line_MHz": 0.145}, "H8": {"Vzz_1e21_V_per_m2": 2.8, "asymmetry": 0.03, "isotope": "2H", "quadrupole_coupling_size_MHz": 0.194, "highest_NQR_line_MHz": 0.146}, "H9": {"Vzz_1e21_V_per_m2": 2.89, "asymmetry": 0.08, "isotope": "2H", "quadrupole_coupling_size_MHz": 0.2, "highest_NQR_line_MHz": 0.154}, "H10": {"Vzz_1e21_V_per_m2": 2.91, "asymmetry": 0.06, "isotope": "2H", "quadrupole_coupling_size_MHz": 0.201, "highest_NQR_line_MHz": 0.154}, "H11": {"Vzz_1e21_V_per_m2": 2.81, "asymmetry": 0.03, "isotope": "2H", "quadrupole_coupling_size_MHz": 0.194, "highest_NQR_line_MHz": 0.147}, "H12": {"Vzz_1e21_V_per_m2": 2.84, "asymmetry": 0.03, "isotope": "2H", "quadrupole_coupling_size_MHz": 0.196, "highest_NQR_line_MHz": 0.148}, "H13": {"Vzz_1e21_V_per_m2": 2.79, "asymmetry": 0.05, "isotope": "2H", "quadrupole_coupling_size_MHz": 0.193, "highest_NQR_line_MHz": 0.147}, "H14": {"Vzz_1e21_V_per_m2": 2.89, "asymmetry": 0.03, "isotope": "2H", "quadrupole_coupling_size_MHz": 0.199, "highest_NQR_line_MHz": 0.151}, "Zn": {"Vzz_1e21_V_per_m2": 6.13, "asymmetry": 0.72, "isotope": "67Zn", "quadrupole_coupling_size_MHz": 18.1, "highest_NQR_line_MHz": 5.01}, "C1": {"Vzz_1e21_V_per_m2": -2.12, "asymmetry": 0.04}, "C2": {"Vzz_1e21_V_per_m2": 2.65, "asymmetry": 0.2}, "C3": {"Vzz_1e21_V_per_m2": 4.54, "asymmetry": 0.03}, "C4": {"Vzz_1e21_V_per_m2": -3.13, "asymmetry": 0.36}, "C5": {"Vzz_1e21_V_per_m2": 2.24, "asymmetry": 0.22}, "C6": {"Vzz_1e21_V_per_m2": 2.02, "asymmetry": 0.31}, "C7": {"Vzz_1e21_V_per_m2": 2.82, "asymmetry": 0.2}, "C8": {"Vzz_1e21_V_per_m2": 1.09, "asymmetry": 0.38}, "C9": {"Vzz_1e21_V_per_m2": 0.93, "asymmetry": 0.69}, "C10": {"Vzz_1e21_V_per_m2": 4.48, "asymmetry": 0.52}, "C11": {"Vzz_1e21_V_per_m2": 0.83, "asymmetry": 0.97}, "C12": {"Vzz_1e21_V_per_m2": 4.91, "asymmetry": 0.27}, "O1": {"Vzz_1e21_V_per_m2": -15.9, "asymmetry": 0.8, "isotope": "17O", "quadrupole_coupling_size_MHz": 9.85, "highest_NQR_line_MHz": 2.69}, "O2": {"Vzz_1e21_V_per_m2": 13.5, "asymmetry": 0.56, "isotope": "17O", "quadrupole_coupling_size_MHz": 8.35, "highest_NQR_line_MHz": 2.37}, "O3": {"Vzz_1e21_V_per_m2": -14.9, "asymmetry": 0.37, "isotope": "17O", "quadrupole_coupling_size_MHz": 9.21, "highest_NQR_line_MHz": 2.7}, "O4": {"Vzz_1e21_V_per_m2": -15.7, "asymmetry": 0.1, "isotope": "17O", "quadrupole_coupling_size_MHz": 9.72, "highest_NQR_line_MHz": 2.91}}}, "structure": {"cell": {"a": 7.752, "b": 8.567, "c": 10.335, "alpha": 94.69, "beta": 103.7, "gamma": 109.71}, "sites": [["N", "2i", 0.1199, 0.3478, 0.4904], ["N", "2i", 0.2529, 0.4923, 0.5125], ["H", "2i", 0.0653, 0.2874, 0.8945], ["H", "2i", 0.0863, 0.0892, 0.9099], ["H", "2i", 0.0859, 0.5362, 0.2928], ["H", "2i", 0.1292, 0.8817, 0.0831], ["H", "2i", 0.1836, 1.0143, 0.2924], ["H", "2i", 0.1621, 0.5668, 0.9298], ["H", "2i", 0.2693, 0.4173, 0.1686], ["H", "2i", 0.3468, 0.8128, 0.4853], ["H", "2i", 0.3984, 0.045, 0.8088], ["H", "2i", 0.4071, 0.8548, 0.9792], ["H", "2i", 0.3972, 0.3285, 0.0895], ["H", "2i", 0.4061, 0.5355, 0.0669], ["H", "2i", 0.4045, 0.0893, 0.4986], ["H", "2i", 0.4585, 0.705, 0.406], ["Zn", "2i", 0.0829, 0.1673, 0.6039], ["C", "2i", 0.0152, 0.6967, 0.6367], ["C", "2i", 0.0201, 0.5908, 0.7321], ["C", "2i", 0.0119, 0.8482, 0.1293], ["C", "2i", 0.152, 0.8629, 0.6651], ["C", "2i", 0.1594, 0.6484, 0.8552], ["C", "2i", 0.2935, 0.9178, 0.7894], ["C", "2i", 0.2966, 0.8115, 0.8834], ["C", "2i", 0.3978, 0.5548, 0.6282], ["C", "2i", 0.4005, 0.4481, 0.1378], ["C", "2i", 0.4271, 0.4723, 0.7428], ["C", "2i", 0.4809, 0.7927, 0.4963], ["C", "2i", 0.4714, 0.2789, 0.3781], ["O", "2i", 0.0873, 0.8956, 0.2736], ["O", "2i", 0.1438, 0.9617, 0.5728], ["O", "2i", 0.3133, 0.329, 0.7483], ["O", "2i", 0.3249, 0.1961, 0.2851]], "relaxed_in": "r²SCAN+rVV10", "starting_structure": "a measured one from the Crystallography Open Database"}, "ground_state": {"method": "r²SCAN+rVV10", "program": "dft", "energy_above_hull_meV_per_atom": 227, "magnetic_order": "none"}, "notes_on_the_results": {"notes": ["By Löwdin's projections, N1's p orbital along the axis of Vzz holds 1.51 electrons, and the two across it 1.19 each on average; N2's p orbital along the axis of Vzz holds 1.59 electrons, and the two across it 1.06 each on average. These counts move charge from anions to cations, so they compare only between sites with like neighbours, and to about 0.03 electron. In our tests such counts followed large changes of a gradient, but not always those of about 10%.", "Where the asymmetry is near 1, Vzz's sign and axis say little.", "The remaining notes are on the crystal's structure and ground state.", "Its volume ends 5% smaller than in the measured structure from which it began. The calculation leaves out thermal and zero-point expansion.", "In our tests on crystals of molecules, so narrow a gap in r²SCAN+rVV10 was typically 25 to 40% narrower than HSE06's, which may itself be too narrow."]}, "run_times": {"this_property": ["r²SCAN+rVV10 single point with electric field gradients (66 atoms, 75 k-points): 45 s on 16 vCPUs (Intel Xeon).", "r²SCAN+rVV10 single point (66 atoms, 75 k-points): 52 s on 16 vCPUs (Intel Xeon).", "Together these used 26 vCPU-minutes."]}}